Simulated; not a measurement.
{"formula": "Ba2Au15In2", "space_group": "R-3m", "property": "Bader charges", "method": {"name": "r²SCAN, with Bader's analysis of the density", "program": "our DFT code", "known_error": "In our tests on over 100 crystals, our DFT code's and VASP's mean charges of an element differed by 0.01 e in the median, and by about 0.3 e at most, in perchlorates, where our DFT code's match a calculation with all the electrons."}, "notes": ["A Bader charge is not an oxidation state: in a salt it's usually smaller, and in an alloy it also counts how the atoms share the space.", "Our own script averages the atoms' charges, and gives any maximum of the density on a bond between two like atoms of a non-metal or metalloid to those atoms.", "Electrons between the atoms, as in an electride, count as an atom's unless the density has a maximum there.", "The values leave out spin–orbit coupling."], "values": {"mean_charges_e": {"Ba": 1.39, "Au": -0.26, "In": 0.55}, "mean_basin_volumes_Å3": {"Ba": 24.3, "Au": 20.7, "In": 19.5}}, "structure": {"cell": {"a": 9.795, "c": 14.352}, "sites": [["Ba", "6c", 0, 0, 0.3478], ["Au", "9d", 0.5, 0, 0.5], ["Au", "18f", 0.3084, 0, 0], ["Au", "18h", 0.1652, 0.8348, 0.4866], ["In", "6c", 0, 0, 0.0994]], "relaxed_in": "r²SCAN", "starting_structure": "a calculated one from the Alexandria database"}, "ground_state": {"method": "r²SCAN", "program": "our DFT code", "energy_above_hull_meV_per_atom": 35, "magnetic_order": "none"}, "run_times": {"this_property": ["Our DFT code, r²SCAN single point with Bader charges (19 atoms, 256 k-points): 30 s on 16 vCPUs (Intel Xeon)."]}}